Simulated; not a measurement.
{"formula": "Sn2SeS", "space_group": "Pmc2_1", "property": "band gap", "method": {"name": "HSE06, without phonons or spin–orbit coupling, but for the values that name the coupling", "program": "dft", "known_error": "In our tests on 27 semiconductors to which it gave under 1 eV, HSE06 missed the measured gap by 0.2 eV on average."}, "notes": ["HSE06's band edges were sought on its k-mesh, at points where the ground state's bands lie at or near their edges, and where its own levels pointed to a narrower gap. So a place that symmetry doesn't fix is usually taken from those bands, and is only rough.", "The change that spin–orbit coupling makes to the gap is from HSE06 made self-consistent with it.", "Coordinates of k are in the reciprocal axes of the conventional cell."], "structure": {"cell": {"a": 4.034, "b": 4.538, "c": 11.339}, "sites": [["Sn", "2a", 0, 0.1071, 0], ["Sn", "2b", 0.5, 0.3547, 0.2362], ["Se", "2a", 0, 0.2367, 0.7602], ["S", "2b", 0.5, 0.2631, 0.4642]], "relaxed_in": "r²SCAN+rVV10", "starting_structure": "a calculated one from the Materials Project"}, "values": {"band_gap_eV": 0.89, "gap_type": "indirect", "valence_top_at": "zone-boundary point k = (0, 0.5, 0)", "conduction_bottom_at": "near k = (0.33, 0, 0)", "least_direct_gap_eV": 1.37, "least_direct_gap_at": "near k = (0.31, 0, 0)", "band_gap_with_spin_orbit_eV": 0.86, "least_direct_gap_with_spin_orbit_eV": 1.31}, "ground_state": {"method": "r²SCAN+rVV10", "program": "dft", "energy_above_hull_meV_per_atom": 5, "band_gap_eV": 0.74, "band_gap_with_spin_orbit_eV": 0.71, "magnetic_order": "none"}, "run_times": {"this_property": ["HSE06 single point with band energies, 2 runs (8 atoms): 13 s (18 k-points, bands at 3 k-points) and 50 s (72 k-points, bands at 9 k-points) on 16 vCPUs (AMD EPYC).", "HSE06+SOC single point with band energies (8 atoms, 18 k-points, bands at 3 k-points): 2.2 min on 16 vCPUs (Intel Xeon).", "Together these used 53 vCPU-minutes."]}}